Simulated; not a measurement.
{"formula": "Tb4RhCd", "space_group": "F-43m", "property": "relaxed structure and formation energy", "method": {"name": "r²SCAN", "program": "our DFT code", "known_error": "On compounds of trivalent lanthanides with 4f in the core in our tests, it missed measured volumes by 1.5% and five formation enthalpies by 0.1 eV per atom on average. Its competing phases and elements may have used any of our builds. Put on one zero, their energies agreed within 0.13 meV per atom in nine of ten, but about one magnetic run in fifty ended in another state."}, "notes": ["A learned potential took the relaxation's first steps, and DFT finished it. No distortion of lower symmetry was looked for, except any that an order of spins or orbitals brings, so the crystal may be unstable against one.", "The hull is built from a list of measured and predicted phases of these elements, in the same method. Most of those were relaxed by a learned potential and then loosely by DFT, which in a few left the potential's cell as it was.", "The states at the Fermi level are averaged over about 0.1 eV.", "A label such as Tb1 counts that element's sites, in the structure's order.", "Our list of phases has no other structure of this formula, so none was compared.", "Tb is calculated as trivalent, with its 4f electrons held in the core, so their moment and levels are left out. Its PAW file is pslibrary's, regenerated with an added f projector that was set by agreement with VASP."], "values": {"formation_energy_eV_per_atom": -0.531, "energy_above_hull_meV_per_atom": 0, "band_gap_eV": 0.0, "states_at_fermi_level_per_eV_per_atom": 0.7, "unenhanced_sommerfeld_coefficient_mJ_per_K2_per_mol_of_atoms": 1.65, "density_g_per_cm3": 9.03, "volume_Å3_per_atom": 26.09, "magnetic_order_without_4f_moments": "none", "dimensions_of_bonding": 3, "is_polar": false, "nearest_neighbours_Å": {"Tb–Rh": 2.81, "Cd–Cd": 3.09, "Tb–Cd": 3.27}, "neighbours": {"Tb1": "3 Rh at 2.82 Å, 3 Cd at 3.42 Å and 6 Tb (3 at 3.48 and 3 at 3.62 Å)", "Tb2": "2 Cd at 3.27 Å, 2 Rh at 3.47 Å and 10 Tb (2 at 3.48, 4 at 3.59 and 4 at 3.60 Å)", "Tb3": "2 Rh at 2.81 Å (153° apart), 2 Cd at 3.48 Å and 10 Tb (4 at 3.60, 2 at 3.62 and 4 at 3.64 Å)", "Rh": "9 Tb (3 at 2.81, 3 at 2.82 and 3 at 3.47 Å)", "Cd": "3 Cd at 3.09 Å and 9 Tb (3 at 3.27, 3 at 3.42 and 3 at 3.48 Å) [icosahedron]"}, "lowest_mixture_of_other_formulas": [{"formula": "Tb23Rh7Cd4", "space_group": "P6_3mc", "share_of_atoms": 0.809, "formation_energy_eV_per_atom": -0.561, "structure_is_from": "the Materials Project"}, {"formula": "Tb2Cd", "space_group": "Pnma", "share_of_atoms": 0.143, "formation_energy_eV_per_atom": -0.271, "structure_is_from": "OQMD"}, {"formula": "TbCd", "space_group": "Pm-3m", "share_of_atoms": 0.048, "formation_energy_eV_per_atom": -0.379, "structure_is_from": "the Materials Project"}], "energy_above_that_mixture_meV_per_atom": -20}, "structure": {"cell": {"a": 13.58}, "sites": [["Tb", "16e", 0.0992, 0.0992, 0.0992], ["Tb", "24f", 0.3132, 0, 0], ["Tb", "24g", 0.5603, 0.25, 0.25], ["Rh", "16e", 0.8922, 0.8922, 0.8922], ["Cd", "16e", 0.3303, 0.3303, 0.3303]], "relaxed_in": "r²SCAN", "before_relaxation": {"source": "a calculated one from the Materials Project", "space_group": "F-43m", "cell": {"a": 13.592}, "sites": [["Tb", "16e", 0.0992, 0.0992, 0.0992], ["Tb", "24f", 0.3132, 0, 0], ["Tb", "24g", 0.5603, 0.25, 0.25], ["Rh", "16e", 0.8922, 0.8922, 0.8922], ["Cd", "16e", 0.3305, 0.3305, 0.3305]]}}, "notes_on_the_results": {"notes": ["The formation energy is relative to hcp Tb (with weak ferromagnetic 5d moments in r²SCAN; another order or stacking of that metal may lie slightly lower), fcc Rh and hcp Cd.", "The relaxed crystal is itself among the listed phases, one from the Materials Project, and the Materials Project or the COD lists a sample in its space group.", "Formation energies here have false steps from one lanthanide to the next. The energy above the hull mostly cancels these steps. These calculations overstate the lanthanides' contraction.", "No lower state came from starting with parallel or opposed spins.", "In r²SCAN the crystal came out without moments, but a metal with much Tb can have a lower state with weak 5d moments, as the element has. Its formation energy, and any height above the hull, would then be slightly too high."]}, "run_times": {"relaxation_and_ground_state": ["The learned potential PET-OMat, first guess at the structure, which DFT may not use (24 atoms): 9 s on 4 vCPUs (AMD EPYC).", "Our DFT code, r²SCAN single point, 3 runs (24 atoms): from 26 s (4×4×4 k-mesh, light settings) to 62 s (5×5×5 k-mesh) on 4 vCPUs (AMD EPYC), summing to 2.3 min.", "Our DFT code, r²SCAN single point, 9 runs (spin-polarised, light settings): from 16 s (24 atoms, 4×4×4 k-mesh) to 60 s (48 atoms, 32 k-points) on 16 vCPUs (AMD EPYC), summing to 5.3 min.", "Our DFT code, r²SCAN relaxation (24 atoms, 4×4×4 k-mesh, 4 steps): 24 s on 16 vCPUs (AMD EPYC).", "Our DFT code, r²SCAN single point with band energies (24 atoms, 4×4×4 k-mesh, bands at 32 k-points): 22 s on 16 vCPUs (AMD EPYC).", "Together these used 1.8 vCPU-hours."]}}